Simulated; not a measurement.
{"formula": "ScAlF6", "space_group": "Fm-3m", "property": "effective masses", "method": {"name": "r²SCAN without spin–orbit coupling or phonons, as the bare bands' conductivity masses, averaged over each edge's carriers at 300 K", "program": "The DFT code and BoltzTraP2 26.3.1"}, "notes": ["The distance to the next band is the least at one k-point, among the states within 0.1 eV of the edge.", "The remaining notes are on the crystal's structure and ground state.", "The gap of a halide in r²SCAN is typically 25 to 35% too narrow, by our tests."], "caution": "Some of these results are doubtful; see the notes after them.", "values": {"electron_mass_mₑ": 13, "electron_density_of_states_mass_mₑ": 31, "effective_density_of_conduction_states_at_300_K_per_cm3": 4.4e+21, "conduction_bottom_at": "Γ", "distance_to_the_next_conduction_band_eV": 0.0, "hole_mass_mₑ": 3.6, "hole_density_of_states_mass_mₑ": 17, "effective_density_of_valence_states_at_300_K_per_cm3": 1.7e+21, "valence_top_at": "Γ", "distance_to_the_next_valence_band_eV": 0.0}, "structure": {"cell": {"a": 7.626}, "sites": [["Sc", "4a", 0, 0, 0], ["Al", "4b", 0.5, 0.5, 0.5], ["F", "24e", 0.2636, 0, 0]], "relaxed_in": "r²SCAN", "starting_structure": "a calculated one, made by putting other elements into a structure from the Materials Project or the Crystallography Open Database and relaxing it with the learned potential PET-OMat"}, "ground_state": {"method": "r²SCAN", "program": "dft", "energy_above_hull_meV_per_atom": 0, "magnetic_order": "none"}, "notes_on_the_results": {"notes": ["Three bands meet at the conduction bottom.", "Three bands meet at the valence top."], "on_the_method": {"known_error": "We have no test on bands as narrow as its electrons' and holes', whose masses depend strongly on the functional, and whose real carriers often hop as small polarons."}}, "run_times": {"this_property": ["r²SCAN single point with band energies, 4 runs (8 atoms, 5×5×5 k-mesh): from 4 s (bands at 1 k-point) to 8 s (bands at 133 k-points) on 4 vCPUs (AMD EPYC), summing to 24 s.", "r²SCAN single point with band energies, 2 runs (8 atoms, 5×5×5 k-mesh, bands at 320 k-points): 6 to 7 s each on 16 vCPUs (AMD EPYC).", "BoltzTraP2, band interpolation and Boltzmann transport (8 atoms, 6 bands, 217 irreducible k-points): 9 s on 4 vCPUs (AMD EPYC).", "Together these used 5.7 vCPU-minutes."]}}